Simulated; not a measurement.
{"formula": "Ba3Mn2PtO9", "space_group": "R-3m", "property": "infrared spectrum", "method": {"name": "r²SCAN+U (U = 1.7 eV on Mn), from the harmonic vibrations at Γ and the Born charges, with those charges from Berry phases, and with the electronic permittivity in HSE06", "program": "dft", "known_error": "In our tests of r²SCAN on 200 measured infrared and Raman lines of 41 crystals, half of the frequencies were within 1.6% and nine in ten within 7%, soft ones worst, but no intensity was compared with a measurement; none of those tests was on a magnet."}, "notes": ["In our tests HSE06's electronic permittivity was 5% below the measured one in MnO, and 7 to 25% below PBEsol+U's in four oxides.", "By symmetry, the optical modes are 4A1g + 5Eg, seen in Raman spectra alone; 7A2u + 9Eu, seen in infrared spectra alone; and 2A1u + A2g, seen in neither.", "Only a few kinds of bond are examined in naming a mode's motion, so it may also stretch others.", "The lines are at their harmonic, transverse frequencies. Stability away from Γ wasn't calculated. Intensities are areas, averaged over directions and for a mole of the formula as it's written. A relative one has the largest as 100, and is null where symmetry forbids the line. Brackets give the direction of the field that is absorbed. Only the main shares of the kinetic energy are given.", "The values leave out spin–orbit coupling.", "The remaining notes are on the crystal's structure and ground state.", "In our tests on oxides, the gap in r²SCAN with a U missed measured ones by 0.5 eV on average, and was about as often too wide as too narrow.", "With spin–orbit coupling a gap in r²SCAN+U is usually too narrow, so it needn't be nearer the real one than the gap without.", "r²SCAN+U can choose the wrong magnetic order, or give one to a crystal that really has none."], "structure": {"cell": {"a": 5.663, "c": 21.804}, "sites": [["Ba", "3a", 0, 0, 0], ["Ba", "6c", 0, 0, 0.2228], ["Mn", "6c", 0, 0, 0.3793], ["Pt", "3b", 0, 0, 0.5], ["O", "9e", 0.5, 0, 0], ["O", "18h", 0.1495, 0.8505, 0.5633]], "relaxed_in": "r²SCAN+U (U = 1.7 eV on Mn)", "starting_structure": "a guess, made by putting other elements into another crystal's structure, and relaxing or resizing it with learned potentials"}, "values": {"infrared_active_lines": 16, "strongest_line_cm-1": 516, "its_intensity_km_per_mol": 4223, "total_intensity_km_per_mol": 14783, "highest_polar_longitudinal_frequency_cm-1": 737, "lines": [{"frequency_cm-1": 82, "symmetry": "A2u (∥ c)", "relative_intensity": 6, "raman_active": false, "kinetic_energy": "Ba 56%, Pt 21%"}, {"frequency_cm-1": 83, "symmetry": "Eu (⊥ c)", "relative_intensity": 0, "raman_active": false, "kinetic_energy": "O 36%, Ba 32%, Pt 25%"}, {"frequency_cm-1": 89, "symmetry": "A2u (∥ c)", "relative_intensity": 1, "raman_active": false, "kinetic_energy": "Ba 96%"}, {"frequency_cm-1": 91, "symmetry": "A1g", "relative_intensity": null, "raman_active": true, "kinetic_energy": "Ba 99%"}, {"frequency_cm-1": 105, "symmetry": "Eg", "relative_intensity": null, "raman_active": true, "kinetic_energy": "Ba 97%"}, {"frequency_cm-1": 118, "symmetry": "Eu (⊥ c)", "relative_intensity": 7, "raman_active": false, "kinetic_energy": "Ba 68%, Pt 25%"}, {"frequency_cm-1": 147, "symmetry": "Eu (⊥ c)", "relative_intensity": 19, "raman_active": false, "kinetic_energy": "Ba 50%, O 38%"}, {"frequency_cm-1": 208, "symmetry": "A1u", "relative_intensity": null, "raman_active": false, "kinetic_energy": "O 100%"}, {"frequency_cm-1": 215, "symmetry": "A2g", "relative_intensity": null, "raman_active": false, "kinetic_energy": "O 100%"}, {"frequency_cm-1": 251, "symmetry": "Eg", "relative_intensity": null, "raman_active": true, "kinetic_energy": "O 62%, Mn 35%"}, {"frequency_cm-1": 254, "symmetry": "Eu (⊥ c)", "relative_intensity": 3, "raman_active": false, "kinetic_energy": "O 53%, Mn 33%"}, {"frequency_cm-1": 303, "symmetry": "A2u (∥ c)", "relative_intensity": 2, "raman_active": false, "kinetic_energy": "O 44%, Pt 37%, Mn 19%"}, {"frequency_cm-1": 314, "symmetry": "A1u", "relative_intensity": null, "raman_active": false, "kinetic_energy": "O 100%"}, {"frequency_cm-1": 334, "symmetry": "Eu (⊥ c)", "relative_intensity": 24, "raman_active": false, "kinetic_energy": "O 78%, Mn 21%"}, {"frequency_cm-1": 340, "symmetry": "A1g", "relative_intensity": null, "raman_active": true, "kinetic_energy": "Mn 70%, O 30%"}, {"frequency_cm-1": 376, "symmetry": "A2u (∥ c)", "relative_intensity": 48, "raman_active": false, "kinetic_energy": "O 50%, Mn 49%"}, {"frequency_cm-1": 384, "symmetry": "Eu (⊥ c)", "relative_intensity": 33, "raman_active": false, "kinetic_energy": "O 90%"}, {"frequency_cm-1": 394, "symmetry": "Eg", "relative_intensity": null, "raman_active": true, "kinetic_energy": "O 74%, Mn 26%"}, {"frequency_cm-1": 435, "symmetry": "Eu (⊥ c)", "relative_intensity": 2, "raman_active": false, "kinetic_energy": "O 97%"}, {"frequency_cm-1": 437, "symmetry": "A2u (∥ c)", "relative_intensity": 77, "raman_active": false, "kinetic_energy": "O 86%", "motion": "stretches Mn–O"}, {"frequency_cm-1": 441, "symmetry": "Eg", "relative_intensity": null, "raman_active": true, "kinetic_energy": "O 63%, Mn 37%", "motion": "stretches Mn–O"}, {"frequency_cm-1": 516, "symmetry": "Eu (⊥ c)", "relative_intensity": 100, "raman_active": false, "kinetic_energy": "O 94%", "motion": "stretches Mn–O"}, {"frequency_cm-1": 548, "symmetry": "A1g", "relative_intensity": null, "raman_active": true, "kinetic_energy": "O 70%, Mn 30%", "motion": "stretches Mn–O"}, {"frequency_cm-1": 571, "symmetry": "Eu (⊥ c)", "relative_intensity": 9, "raman_active": false, "kinetic_energy": "O 91%", "motion": "stretches Pt–O"}, {"frequency_cm-1": 580, "symmetry": "Eg", "relative_intensity": null, "raman_active": true, "kinetic_energy": "O 99%", "motion": "stretches Pt–O"}, {"frequency_cm-1": 610, "symmetry": "A2u (∥ c)", "relative_intensity": 4, "raman_active": false, "kinetic_energy": "O 92%", "motion": "stretches Pt–O"}, {"frequency_cm-1": 640, "symmetry": "A1g", "relative_intensity": null, "raman_active": true, "kinetic_energy": "O 100%", "motion": "stretches Pt–O"}, {"frequency_cm-1": 690, "symmetry": "A2u (∥ c)", "relative_intensity": 15, "raman_active": false, "kinetic_energy": "O 96%", "motion": "stretches Mn–O"}]}, "ground_state": {"method": "r²SCAN+U", "program": "dft", "energy_above_hull_meV_per_atom": 7, "magnetic_order": "antiferromagnetic"}, "notes_on_the_results": {"notes": ["The Born charges, as means over directions and each element's atoms, are 2.97 for Ba, 4.81 for Mn, 2.45 for Pt and −2.33 for O. A line's dipole needn't follow from the mean Born charges, since their principal values run from 1.21 to 4.95 for Pt and from −5.53 to −1.27 for O."]}, "run_times": {"this_property": ["r²SCAN+U finite-difference Γ-point phonons with their ground state (15 atoms, 108 k-points, spin-polarised): 4.7 min on 16 vCPUs (Intel Xeon).", "r²SCAN+U single point with Berry-phase polarisation (15 atoms, 5×5×5 k-mesh, spin-polarised): 39 s on 4 vCPUs (Intel Xeon).", "r²SCAN+U single point with Berry-phase polarisation, 12 runs (15 atoms, 5×5×5 k-mesh, spin-polarised): 12 to 52 s each on 16 vCPUs, summing to 5.2 min.", "HSE06 single point (15 atoms, 25 k-points, spin-polarised): 44 s on 16 vCPUs (Intel Xeon).", "HSE06 DFPT permittivity and Born charges with their ground state (15 atoms, 25 k-points, further k-points of its own for the field's response, spin-polarised): 3.8 min on 32 vCPUs (Intel Xeon).", "Together these used 4.9 vCPU-hours."]}}